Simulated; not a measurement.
{"formula": "TaVMn2Fe2Ge2", "space_group": "P-4m2", "property": "electric field gradients and quadrupole couplings", "method": {"name": "r²SCAN", "program": "dft", "known_error": "In our tests on 74 crystals, none a known magnet or with a U, 83 quadrupole couplings lay typically 10% from the measured ones, but small ones can be far off, and in four salts with nearly degenerate d orbitals Fe's Mössbauer splittings were mostly 1.6 to 3 times too large."}, "notes": ["The gradients are for atoms at rest. Vzz is the tensor's principal value of largest size. A coupling is the size of eQVzz/h, for the isotope's tabulated quadrupole moment Q (Stone, IAEA, INDC(NDS)-0833, 2021). A site's number counts its element's sites in the structure's order.", "Spin–orbit coupling is left out, which can move the gradients at and beside Ta. In our tests it moved some heavy elements' by next to nothing, and Bi's in Bi₂Se₃ by over half.", "The gradients are those of the magnetic state, whose order, uneven filling of the orbitals or slight distortion can give a site a gradient or an asymmetry that the structure's symmetry forbids. Where it makes a site's atoms differ, the largest is given. An NQR line leaves out the hyperfine field of that order, which would split it.", "The remaining notes are on the crystal's structure and ground state.", "r²SCAN puts the magnetic metals Cr, Fe and Co too low in energy beside many of their compounds, so one that has been made can seem unstable, most of all where that element is among its competing phases.", "r²SCAN can give a metal moments that are too large, or that the real one lacks, and can choose the wrong order."], "caution": "The crystal's structure or ground state is in some doubt; see the notes after the results.", "structure": {"cell": {"a": 3.78, "c": 7.684}, "sites": [["Ta", "1a", 0, 0, 0], ["V", "1c", 0.5, 0.5, 0.5], ["Mn", "2g", 0, 0.5, 0.2602], ["Fe", "2g", 0, 0.5, 0.7416], ["Ge", "1b", 0.5, 0.5, 0], ["Ge", "1d", 0, 0, 0.5]], "relaxed_in": "r²SCAN", "starting_structure": "a calculated one from the Open Quantum Materials Database"}, "values": {"sites": {"Ta": {"Vzz_1e21_V_per_m2": -18.2, "asymmetry": 0.0, "isotope": "181Ta", "quadrupole_coupling_size_MHz": 1398, "highest_NQR_line_MHz": 300}, "V": {"Vzz_1e21_V_per_m2": -1.97, "asymmetry": 0.0, "Vzz_axis": "along c", "isotope": "51V", "quadrupole_coupling_size_MHz": 2.48, "highest_NQR_line_MHz": 0.532}, "Mn": {"Vzz_1e21_V_per_m2": 1.57, "asymmetry": 0.51, "isotope": "55Mn", "quadrupole_coupling_size_MHz": 12.5, "highest_NQR_line_MHz": 3.58}, "Fe": {"Vzz_1e21_V_per_m2": 3.73, "asymmetry": 0.44}, "Ge1": {"Vzz_1e21_V_per_m2": 11.3, "asymmetry": 0.0, "isotope": "73Ge", "quadrupole_coupling_size_MHz": 53.6, "highest_NQR_line_MHz": 8.93}, "Ge2": {"Vzz_1e21_V_per_m2": 7.32, "asymmetry": 0.0, "isotope": "73Ge", "quadrupole_coupling_size_MHz": 34.7, "highest_NQR_line_MHz": 5.78}}}, "ground_state": {"method": "r²SCAN", "program": "dft", "energy_above_hull_meV_per_atom": 141, "magnetic_order": "ferrimagnetic", "kind_of_order_is_decided_in_this_method": false}, "notes_on_the_results": {"notes": ["By Löwdin's projections, V's d orbitals hold 3.96 electrons, and dxy + dx²−y² − (dxz + dyz)/2 − dz² is +0.11, with z along the axis of Vzz. These counts move charge from anions to cations, so they compare only between sites with like neighbours, and to about 0.03 electron. A positive imbalance makes Vzz more positive, but uneven p orbitals, which aren't counted, often outweigh it.", "At Ta, Mn, Fe, Ge1 and Ge2, a coarser mesh of k-points may change the gradient by up to a quarter, or by 0.04 × 10²¹ V/m² where it is small.", "The remaining notes are on the crystal's structure and ground state.", "The crystal's relaxation moved far from the starting structure.", "The magnetic order is undecided, since the lowest states are too close to rank with confidence."]}, "run_times": {"this_property": ["r²SCAN single point with electric field gradients, 2 runs (8 atoms, spin-polarised): 66 s (1,690 k-points) and 2.1 min (3,584 k-points) on 16 vCPUs (AMD EPYC).", "r²SCAN single point (8 atoms, 784 k-points, spin-polarised): 2.9 min on 4 vCPUs (AMD EPYC).", "Together these used 63 vCPU-minutes."]}}